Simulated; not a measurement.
{"formula": "Rb2NbSe3", "space_group": "P-1", "property": "band gap", "method": {"name": "HSE06, without phonons or spin–orbit coupling, but for the values that name the coupling", "program": "dft", "known_error": "In our tests on 150 semiconductors to which it gave 1 to 4 eV, HSE06 missed the measured gap by 0.3 eV on average, and was up to about 1 eV too narrow in ionic ones."}, "notes": ["Coordinates of k are in the reciprocal axes of the conventional cell."], "values": {"band_gap_eV": 1.9, "gap_type": "indirect", "valence_top_at": "zone-boundary point k = (0.5, 0.5, 0)", "conduction_bottom_at": "Γ", "least_direct_gap_eV": 2.04, "least_direct_gap_at": "zone-boundary point k = (0.5, 0, 0.5)", "band_gap_with_spin_orbit_eV": 1.89}, "structure": {"cell": {"a": 7.255, "b": 7.736, "c": 8.817, "alpha": 73.89, "beta": 68.94, "gamma": 66.37}, "sites": [["Rb", "2i", 0.0859, 0.1925, 0.1408], ["Rb", "2i", 0.3483, 0.5578, 0.3077], ["Nb", "2i", 0.3765, 0.052, 0.6677], ["Se", "2i", 0.1544, 0.3712, 0.7196], ["Se", "2i", 0.2657, 0.9363, 0.488], ["Se", "2i", 0.3933, 0.8196, 0.9124]], "relaxed_in": "r²SCAN+rVV10", "starting_structure": "a calculated one from the Open Quantum Materials Database"}, "ground_state": {"method": "r²SCAN+rVV10", "program": "dft", "energy_above_hull_meV_per_atom": 29, "band_gap_eV": 1.21, "magnetic_order": "none"}, "notes_on_the_results": {"notes": ["The gap with spin–orbit coupling is HSE06's, less the 0.01 eV that the coupling takes from the gap in r²SCAN on this structure."]}, "run_times": {"this_property": ["HSE06 single point with band energies (12 atoms, 48 k-points, bands at 5 k-points): 49 s on 32 vCPUs (Intel Xeon).", "r²SCAN single point (12 atoms, 36 k-points): 22 s on 4 vCPUs (Intel Xeon).", "r²SCAN single point (12 atoms, 100 k-points): 20 s on 16 vCPUs (Intel Xeon).", "r²SCAN single point with band energies, 2 runs (12 atoms, 36 k-points): 11 s (bands at 59 k-points) and 16 s (bands at 105 k-points) on 16 vCPUs.", "r²SCAN+SOC single point with band energies (12 atoms, 36 k-points, with a search for the band edges over many further k-points): 27 s on 16 vCPUs (Intel Xeon).", "Together these used 47 vCPU-minutes.", "Of these, the runs added for a study of the band edges with spin–orbit coupling (methods run: r²SCAN, r²SCAN+SOC) used 21 vCPU-minutes.", "A calculation may also rest on runs that weren't added for it."]}}